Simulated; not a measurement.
{"formula": "CoZrF6", "space_group": "R-3", "property": "effective masses", "method": {"name": "r²SCAN+U without spin–orbit coupling or phonons, as the bare bands' conductivity masses, averaged over each edge's carriers at 300 K", "program": "The DFT code and BoltzTraP2 26.3.1"}, "notes": ["A carrier's mass is the harmonic mean over directions.", "The distance to the next band is the least at one k-point, among the states within 0.1 eV of the edge.", "The masses are averaged over magnetic domains.", "The moments are held in their order, which a real crystal may have lost at 300 K. Another order, even of nearly the same energy, can halve or double a heavy mass.", "Values are capped at 50 mₑ. A heavier mass is only rough, and the interpolation's noise can make it far too light.", "These masses can depend strongly on the U, and with the same U two codes differed by a quarter in one of our tests. Real carriers in such a crystal may hop as small polarons, which are left out.", "The remaining notes are on the crystal's structure and ground state.", "In our tests on five chlorides and bromides, the gap in r²SCAN with a U was up to 1.5 eV too narrow. We have tested no fluoride, whose gap may be several eV too narrow.", "r²SCAN+U can choose the wrong magnetic order, or give one to a crystal that really has none."], "caution": "Some of these results are doubtful; see the notes after them.", "structure": {"cell": {"a": 5.483, "c": 13.909}, "sites": [["Co", "3a", 0, 0, 0], ["Zr", "3b", 0, 0, 0.5], ["F", "18f", -0.0773, 0.2589, 0.9169]], "relaxed_in": "r²SCAN+U (U = 2.3 eV on Co)", "starting_structure": "a calculated one from the Open Quantum Materials Database"}, "values": {"electron_mass_mₑ": 34, "electron_masses_by_direction_mₑ": {"in the ab plane": 42, "along c": 25}, "electron_density_of_states_mass_mₑ": 16, "effective_density_of_conduction_states_at_300_K_per_cm3": 1.6e+21, "distance_to_the_next_conduction_band_of_its_spin_eV": 0.78, "hole_mass_mₑ": 48, "hole_masses_by_direction_mₑ": {"in the ab plane": "over 50", "along c": 33}, "hole_density_of_states_mass_mₑ": 29, "effective_density_of_valence_states_at_300_K_per_cm3": 3.8e+21, "distance_to_the_next_valence_band_of_its_spin_eV": 0.0}, "ground_state": {"method": "r²SCAN+U", "program": "dft", "energy_above_hull_meV_per_atom": 21, "magnetic_order": "antiferromagnetic"}, "notes_on_the_results": {"notes": ["Holes: 62 mₑ in the ab plane and 33.1 along c, with a harmonic mean of 48.2. Their density-of-states mass, with all bands and valleys, is 28.6 mₑ. At the edge's own wavevector, the next band of its spin lies 0.06 eV lower. Among the states within 0.1 eV of the edge, that vertical distance falls to zero.", "The magnetic cell is twice as large as the crystal's primitive cell. That folds the bands, so the next band can be the same one, brought from another wavevector.", "The remaining notes are on the crystal's structure and ground state.", "The crystal's relaxation moved far from the starting structure."], "on_the_method": {"known_error": "We have no test on magnets or on bands as narrow as its electrons' and holes', whose masses depend strongly on the functional and the U, and whose real carriers often hop as small polarons."}}, "run_times": {"this_property": ["r²SCAN+U single point with band energies, 4 runs (16 atoms, 200 k-points, spin-polarised): from 29 s (bands at 132 k-points) to 54 s (bands at 320 k-points) on 16 vCPUs (AMD EPYC), summing to 2.8 min.", "BoltzTraP2, band interpolation and Boltzmann transport (16 atoms, 6 bands, 132 irreducible k-points): 6 s on 4 vCPUs (AMD EPYC).", "Together these used 45 vCPU-minutes."]}}